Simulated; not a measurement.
{"formula": "Zr2Co2Pd", "space_group": "P4/mbm", "property": "magnetic ground state among collinear orders", "method": {"name": "r²SCAN", "program": "dft", "known_error": "On metals of V to Ni other than oxides and halides in our tests, it told rightly whether a magnet has a net moment or is an antiferromagnet in 82 of 96, made strong magnets' net moments 14% too large on average, and gave moments to 13 of 22 that have no magnetic order. Its competing phases and elements may have used any of our builds. Put on one zero, their energies agreed within 0.13 meV per atom in nine of ten, but about one magnetic run in fifty ended in another state."}, "notes": ["The moments are spins alone, and a site's is that within a sphere whose radius is about 0.4 of its atom's shortest bond.", "r²SCAN puts the magnetic metals Cr, Fe and Co too low in energy beside many of their compounds, so one that has been made can seem unstable, most of all where that element is among its competing phases.", "Plain r²SCAN's moments in the antiferromagnetic metals that we tested were about right where the measured ones are large, but 1 to 2 μB too high where those are about 2 μB or less. Plain r²SCAN also gives moments, small or large, to many metals that have no magnetic order."], "caution": "Some of these results are doubtful; see the notes after them.", "structure": {"cell": {"a": 6.99, "c": 3.276}, "sites": [["Zr", "4g", 0.1797, 0.6797, 0], ["Co", "4h", 0.3814, 0.8814, 0.5], ["Pd", "2b", 0, 0, 0.5]], "relaxed_in": "r²SCAN", "starting_structure": "a calculated one from the Alexandria database"}, "values": {"magnetic_order": "antiferromagnetic", "kind_of_order_is_decided_in_this_method": false, "net_moment_μB_per_formula_unit": 0.0, "site_moments_μB": {"Co": [1.16, -1.16]}, "list_of_orders": [{"order": "parallel spins", "energy_meV_per_magnetic_atom": 0}, {"order": "the ground state's order (spins opposed in none of the Co–Co pairs at 2.35 Å, none at 3.32 Å and all at 3.91 Å)", "energy_meV_per_magnetic_atom": 3.0}, {"order": "spins opposed in none of the Co–Co pairs at 2.35 Å, none at 3.32 Å and half at 3.91 Å", "energy_meV_per_magnetic_atom": 17.3}, {"order": "spins opposed in none of the Co–Co pairs at 2.35 Å, half at 3.32 Å and none at 3.91 Å", "energy_meV_per_magnetic_atom": 31}, {"order": "spins opposed in all of the Co–Co pairs at 2.35 Å, none at 3.32 Å and half at 3.91 Å (0.9 μB on Co)", "energy_meV_per_magnetic_atom": 113}]}, "ground_state": {"method": "r²SCAN", "program": "dft", "energy_above_hull_meV_per_atom": 85}, "notes_on_the_results": {"notes": ["By their coarse meshes of k-points, the list's energies can be several meV off.", "The magnetic order is undecided, since the lowest states are too close to rank with confidence. One of them has a net moment of 1.4 μB per formula unit, and the values are for another. Spins are parallel out to 3.28 Å, and opposed in all of the Co–Co pairs at 3.95 Å and in none at 4.03 Å. The spins form (100) layers 1.7 to 1.8 Å apart, two up and two down.", "This is the lowest state found from 13 collinear starts. The list's distances and energies, per Co, are from rougher runs with fewer k-points, on the structure relaxed from parallel spins. With the two compared states relaxed and with the full k-points, this state lies 1.7 meV per Co below parallel spins. The list leaves out further states, from +38 up."]}}